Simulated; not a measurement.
{"formula": "SrTiF6", "space_group": "R-3m", "property": "refractive index and optical absorption", "method": {"name": "r²SCAN by independent particles, moved to HSE06's gap, without excitons, local fields, phonons or spin–orbit coupling", "program": "dft", "known_error": "In our tests on 54 crystals with direct gaps over 1.2 eV, it missed the refractive index measured below the gap by 3% on average, while Abbe numbers were about a quarter too high, and absorption near the edge was often only half the measured."}, "notes": ["The onsets share the error of HSE06's gap. We have no test on such crystals, and in our tests on other compounds of early transition metals HSE06 was usually wider than the measured gap, mostly an edge of absorption, by 0.4 to 1.0 eV.", "The remaining notes are on the crystal's structure and ground state.", "The gap of a halide in r²SCAN is typically 25 to 35% too narrow, by our tests."], "structure": {"cell": {"a": 7.158, "c": 6.984}, "sites": [["Sr", "3a", 0, 0, 0], ["Ti", "3b", 0, 0, 0.5], ["F", "18h", 0.1197, 0.8803, 0.6623]], "relaxed_in": "r²SCAN", "starting_structure": "a calculated one from the Alexandria database"}, "values": {"refractive_index_at_long_wavelengths": 1.59, "electronic_permittivity": 2.52, "refractive_index_at_589_nm": 1.6, "refractive_index_at_589_nm_by_polarisation": {"across c": 1.59, "along c": 1.62}, "birefringence_at_long_wavelengths": 0.031, "birefringence_at_589_nm": 0.032, "abbe_number": 55, "onset_of_direct_absorption_at_1_per_μm_eV": 6.79, "onset_above_band_gap_eV": 0.21, "onset_of_direct_absorption_at_10_per_μm_eV": 6.99, "direct_absorption_at_589_nm_per_μm": 0, "efficiency_of_an_ideal_solar_cell_0.5_μm_thick_by_direct_absorption_percent": 0.0}, "ground_state": {"method": "r²SCAN", "program": "dft", "energy_above_hull_meV_per_atom": 0, "magnetic_order": "none"}, "notes_on_the_results": {"notes": ["Every transition is moved up by 1.68 eV, which makes the least direct gap 6.71 eV, as in HSE06. The band gap in HSE06 is 6.58 eV, and without phonons nothing is absorbed between the two.", "The transition across r²SCAN's least direct gap, at Γ, is forbidden or nearly so: its Kane energy 2|p|²/m is under 0.01 eV. The first transition at that point whose mean Kane energy is 1 eV or more lies 0.58 eV higher.", "The polarisations' onsets lie close together: their spread, from where one reaches 1 per μm to where all do, is 0.06 eV.", "Up to 14 eV, the mean ε₂, smoothed by 0.1 eV, has 5 peaks, of which the lowest in energy and the most prominent are 2.5 at 7.3 eV, 3.6 at 8.2 eV, 3.5 at 10.4 eV and 1.8 at 13.4 eV."]}, "run_times": {"this_property": ["HSE06 single point with band energies (8 atoms, 54 k-points, bands at 2 k-points): 7 s on 16 vCPUs (AMD EPYC).", "r²SCAN single point with independent-particle optics (8 atoms, 160 k-points, 66 bands, k·p interpolation between the k-points): 28 s on 4 vCPUs (Intel Xeon).", "r²SCAN single point with independent-particle optics (8 atoms, 160 k-points, 1 k-point for the optics, 26 empty bands): 9 s on 4 vCPUs (Intel Xeon).", "Together these used 4.3 vCPU-minutes."]}}